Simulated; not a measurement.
{"series": "The resistance of the (32-53) twin boundary in WC type conductors", "what_changes": "the conductor, and with it any crystal structure and the boundary's lowest form, such as which element lies on its plane", "about": "These values are gathered from the members' own records, and the series may have further members that aren't given here. A pair of members is compared in the methods that have both. The methods disagree on it if two put it in opposite orders, each by more than any stated margin, and it's otherwise too close to tell if one is within that margin. Signs are counted likewise. A percentage is null where the mean size is within the margin. Agreement between methods doesn't show that they're right.", "quantities": [{"quantity": "the specific resistance at 300 K, in fΩ m²", "methods_and_checks": [{"for": ["TaN (WC type)"], "about": "Landauer transmission from plane-wave DFT, in r²SCAN, PBEsol and LAK (the meta-GGA of Lebeda, Aschebrock and Kümmel), across one flat, ordered boundary that r²SCAN relaxed from potentials' proposals. The resistance leaves out the perfect crystals' ballistic one. We found no usable measurement of the resistance of a boundary or fault in such a compound. On elemental metals' clean boundaries this method missed its lab check, as in earlier studies, since real polycrystals resisted up to several times as much."}, {"for": ["WC (WC type)"], "about": "Landauer transmission from plane-wave DFT, in r²SCAN, PBEsol, LAK (the meta-GGA of Lebeda, Aschebrock and Kümmel) and PBEsol+SOC (with spin–orbit coupling), across one flat, ordered boundary that r²SCAN relaxed from potentials' proposals. The resistance leaves out the perfect crystals' ballistic one. We found no usable measurement of the resistance of a boundary or fault in such a compound. On elemental metals' clean boundaries this method missed its lab check, as in earlier studies, since real polycrystals resisted up to several times as much."}], "members": [{"member": "TaN (WC type)", "note": "Few or none of the search's random starts led straight to this form, so a lower one may well exist. In r²SCAN, PBEsol and LAK: a crystal has few channels. ", "r²SCAN": 44.9, "PBEsol": 43.2, "LAK": 41.0}, {"member": "WC (WC type)", "r²SCAN": 6.92, "PBEsol": 6.01, "LAK": 7.82, "PBEsol+SOC": 6.1}], "agreement": {"margin": 0.02, "all methods": {"on_each_member's_sign": {"agree": 2, "disagree": 0}, "on_each_pair's_order": {"agree": 1, "disagree": 0}}, "PBEsol against r²SCAN": {"on_each_member's_sign": {"agree": 2, "disagree": 0}, "on_each_pair's_order": {"agree": 1, "disagree": 0}, "mean_difference": -1.3, "mean_absolute_difference_as_percent_of_the_mean_size": 5.0, "mean_absolute_difference_in_changes_between_members_as_percent_of_their_mean_size": 2.1}, "LAK against r²SCAN": {"on_each_member's_sign": {"agree": 2, "disagree": 0}, "on_each_pair's_order": {"agree": 1, "disagree": 0}, "mean_difference": -1.5, "mean_absolute_difference_as_percent_of_the_mean_size": 9.3, "mean_absolute_difference_in_changes_between_members_as_percent_of_their_mean_size": 12.6}}}]}